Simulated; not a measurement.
{"formula": "BaZnTe2O7", "space_group": "Ama2", "property": "infrared spectrum", "method": {"name": "r²SCAN, from the harmonic vibrations at Γ and the Born charges", "program": "dft", "known_error": "In our tests of r²SCAN on 200 measured infrared and Raman lines of 41 crystals, half of the frequencies were within 1.6% and nine in ten within 7%, soft ones worst, but no intensity was compared with a measurement."}, "notes": ["By symmetry, the optical modes are 13A2, seen in Raman spectra alone; and 18A1 + 13B1 + 19B2, seen in both Raman and infrared spectra.", "Only a few kinds of bond are examined in naming a mode's motion, so it may also stretch others.", "The lines are at their harmonic, transverse frequencies. Stability away from Γ wasn't calculated. Intensities are areas, averaged over directions and for a mole of the formula as it's written. A relative one has the largest as 100, and is null where symmetry forbids the line. Brackets give the direction of the field that is absorbed. Only the main shares of the kinetic energy are given.", "The values leave out spin–orbit coupling.", "The remaining notes are on the crystal's structure and ground state.", "The gap of an oxide of Zn, Cd, In or tetravalent Sn in r²SCAN is often half the real one."], "caution": "Some of these results are doubtful; see the notes after them.", "values": {"infrared_active_lines": 50, "strongest_line_cm-1": 300, "its_intensity_km_per_mol": 1108, "total_intensity_km_per_mol": 7362, "highest_polar_longitudinal_frequency_cm-1": 797, "lines": [{"frequency_cm-1": 60, "symmetry": "B2 (∥ b)", "relative_intensity": 0, "raman_active": true, "kinetic_energy": "Te 66%"}, {"frequency_cm-1": 68, "symmetry": "B1 (∥ a)", "relative_intensity": 5, "raman_active": true, "kinetic_energy": "O 66%, Ba 25%"}, {"frequency_cm-1": 83, "symmetry": "A2", "relative_intensity": null, "raman_active": true, "kinetic_energy": "Ba 69%, Te 20%"}, {"frequency_cm-1": 87, "symmetry": "A1 (∥ c)", "relative_intensity": 2, "raman_active": true, "kinetic_energy": "Ba 91%"}, {"frequency_cm-1": 97, "symmetry": "B2 (∥ b)", "relative_intensity": 0, "raman_active": true, "kinetic_energy": "Ba 63%, Te 31%"}, {"frequency_cm-1": 98, "symmetry": "A2", "relative_intensity": null, "raman_active": true, "kinetic_energy": "Te 41%, Ba 26%, Zn 22%"}, {"frequency_cm-1": 99, "symmetry": "A1 (∥ c)", "relative_intensity": 1, "raman_active": true, "kinetic_energy": "Ba 71%, Te 25%"}, {"frequency_cm-1": 103, "symmetry": "B1 (∥ a)", "relative_intensity": 0, "raman_active": true, "kinetic_energy": "Ba 38%, O 27%, Te 26%"}, {"frequency_cm-1": 107, "symmetry": "B1 (∥ a)", "relative_intensity": 0, "raman_active": true, "kinetic_energy": "O 53%, Te 33%"}, {"frequency_cm-1": 116, "symmetry": "A2", "relative_intensity": null, "raman_active": true, "kinetic_energy": "O 86%"}, {"frequency_cm-1": 116, "symmetry": "B2 (∥ b)", "relative_intensity": 13, "raman_active": true, "kinetic_energy": "Ba 75%"}, {"frequency_cm-1": 118, "symmetry": "A1 (∥ c)", "relative_intensity": 5, "raman_active": true, "kinetic_energy": "Te 79%, O 18%"}, {"frequency_cm-1": 125, "symmetry": "B2 (∥ b)", "relative_intensity": 0, "raman_active": true, "kinetic_energy": "Te 62%, Ba 15%"}, {"frequency_cm-1": 128, "symmetry": "B1 (∥ a)", "relative_intensity": 0, "raman_active": true, "kinetic_energy": "O 58%, Te 31%"}, {"frequency_cm-1": 147, "symmetry": "A1 (∥ c)", "relative_intensity": 0, "raman_active": true, "kinetic_energy": "Zn 75%"}, {"frequency_cm-1": 147, "symmetry": "A2", "relative_intensity": null, "raman_active": true, "kinetic_energy": "Te 40%, O 33%, Zn 25%"}, {"frequency_cm-1": 160, "symmetry": "A1 (∥ c)", "relative_intensity": 34, "raman_active": true, "kinetic_energy": "Te 54%, O 25%, Zn 16%"}, {"frequency_cm-1": 164, "symmetry": "B2 (∥ b)", "relative_intensity": 2, "raman_active": true, "kinetic_energy": "Zn 71%, Te 20%"}, {"frequency_cm-1": 176, "symmetry": "B2 (∥ b)", "relative_intensity": 0, "raman_active": true, "kinetic_energy": "Zn 64%, O 17%"}, {"frequency_cm-1": 182, "symmetry": "A1 (∥ c)", "relative_intensity": 4, "raman_active": true, "kinetic_energy": "Zn 59%, Te 21%, O 18%"}, {"frequency_cm-1": 188, "symmetry": "B1 (∥ a)", "relative_intensity": 25, "raman_active": true, "kinetic_energy": "O 72%, Zn 27%"}, {"frequency_cm-1": 224, "symmetry": "A2", "relative_intensity": null, "raman_active": true, "kinetic_energy": "O 43%, Zn 33%, Te 22%"}, {"frequency_cm-1": 225, "symmetry": "A1 (∥ c)", "relative_intensity": 2, "raman_active": true, "kinetic_energy": "Te 60%, O 21%, Zn 19%"}, {"frequency_cm-1": 237, "symmetry": "B1 (∥ a)", "relative_intensity": 8, "raman_active": true, "kinetic_energy": "O 71%, Zn 25%"}, {"frequency_cm-1": 237, "symmetry": "A2", "relative_intensity": null, "raman_active": true, "kinetic_energy": "O 87%"}, {"frequency_cm-1": 242, "symmetry": "B2 (∥ b)", "relative_intensity": 0, "raman_active": true, "kinetic_energy": "Te 71%, O 20%"}, {"frequency_cm-1": 266, "symmetry": "B1 (∥ a)", "relative_intensity": 13, "raman_active": true, "kinetic_energy": "O 73%, Te 18%"}, {"frequency_cm-1": 288, "symmetry": "B2 (∥ b)", "relative_intensity": 0, "raman_active": true, "kinetic_energy": "O 82%, Te 16%"}, {"frequency_cm-1": 292, "symmetry": "B1 (∥ a)", "relative_intensity": 44, "raman_active": true, "kinetic_energy": "O 88%"}, {"frequency_cm-1": 300, "symmetry": "A1 (∥ c)", "relative_intensity": 100, "raman_active": true, "kinetic_energy": "O 86%"}, {"frequency_cm-1": 302, "symmetry": "A2", "relative_intensity": null, "raman_active": true, "kinetic_energy": "O 84%"}, {"frequency_cm-1": 312, "symmetry": "B2 (∥ b)", "relative_intensity": 0, "raman_active": true, "kinetic_energy": "O 92%"}, {"frequency_cm-1": 324, "symmetry": "A2", "relative_intensity": null, "raman_active": true, "kinetic_energy": "O 96%"}, {"frequency_cm-1": 333, "symmetry": "B1 (∥ a)", "relative_intensity": 8, "raman_active": true, "kinetic_energy": "O 99%"}, {"frequency_cm-1": 353, "symmetry": "A1 (∥ c)", "relative_intensity": 11, "raman_active": true, "kinetic_energy": "O 94%"}, {"frequency_cm-1": 358, "symmetry": "B2 (∥ b)", "relative_intensity": 11, "raman_active": true, "kinetic_energy": "O 89%"}, {"frequency_cm-1": 367, "symmetry": "A1 (∥ c)", "relative_intensity": 27, "raman_active": true, "kinetic_energy": "O 80%, Te 17%"}, {"frequency_cm-1": 381, "symmetry": "B2 (∥ b)", "relative_intensity": 3, "raman_active": true, "kinetic_energy": "O 88%"}, {"frequency_cm-1": 388, "symmetry": "A2", "relative_intensity": null, "raman_active": true, "kinetic_energy": "O 89%"}, {"frequency_cm-1": 389, "symmetry": "A1 (∥ c)", "relative_intensity": 12, "raman_active": true, "kinetic_energy": "O 92%"}, {"frequency_cm-1": 394, "symmetry": "A2", "relative_intensity": null, "raman_active": true, "kinetic_energy": "O 85%"}, {"frequency_cm-1": 412, "symmetry": "B2 (∥ b)", "relative_intensity": 34, "raman_active": true, "kinetic_energy": "O 85%"}, {"frequency_cm-1": 419, "symmetry": "B1 (∥ a)", "relative_intensity": 1, "raman_active": true, "kinetic_energy": "O 95%"}, {"frequency_cm-1": 441, "symmetry": "B2 (∥ b)", "relative_intensity": 6, "raman_active": true, "kinetic_energy": "O 97%"}, {"frequency_cm-1": 446, "symmetry": "A1 (∥ c)", "relative_intensity": 18, "raman_active": true, "kinetic_energy": "O 74%, Te 24%"}, {"frequency_cm-1": 454, "symmetry": "A2", "relative_intensity": null, "raman_active": true, "kinetic_energy": "O 98%"}, {"frequency_cm-1": 484, "symmetry": "A1 (∥ c)", "relative_intensity": 6, "raman_active": true, "kinetic_energy": "O 98%"}, {"frequency_cm-1": 504, "symmetry": "B2 (∥ b)", "relative_intensity": 24, "raman_active": true, "kinetic_energy": "O 85%"}, {"frequency_cm-1": 532, "symmetry": "A1 (∥ c)", "relative_intensity": 0, "raman_active": true, "kinetic_energy": "O 87%"}, {"frequency_cm-1": 538, "symmetry": "B1 (∥ a)", "relative_intensity": 9, "raman_active": true, "kinetic_energy": "O 100%", "motion": "stretches Te–O"}, {"frequency_cm-1": 604, "symmetry": "A1 (∥ c)", "relative_intensity": 75, "raman_active": true, "kinetic_energy": "O 93%", "motion": "stretches Te–O"}, {"frequency_cm-1": 607, "symmetry": "B2 (∥ b)", "relative_intensity": 4, "raman_active": true, "kinetic_energy": "O 95%", "motion": "stretches Te–O"}, {"frequency_cm-1": 614, "symmetry": "B2 (∥ b)", "relative_intensity": 0, "raman_active": true, "kinetic_energy": "O 98%", "motion": "stretches Te–O"}, {"frequency_cm-1": 631, "symmetry": "A2", "relative_intensity": null, "raman_active": true, "kinetic_energy": "O 90%", "motion": "stretches Te–O"}, {"frequency_cm-1": 638, "symmetry": "A1 (∥ c)", "relative_intensity": 3, "raman_active": true, "kinetic_energy": "O 95%", "motion": "stretches Te–O"}, {"frequency_cm-1": 641, "symmetry": "B1 (∥ a)", "relative_intensity": 26, "raman_active": true, "kinetic_energy": "O 90%", "motion": "stretches Te–O"}, {"frequency_cm-1": 668, "symmetry": "B2 (∥ b)", "relative_intensity": 22, "raman_active": true, "kinetic_energy": "O 92%", "motion": "stretches Te–O"}, {"frequency_cm-1": 694, "symmetry": "B1 (∥ a)", "relative_intensity": 86, "raman_active": true, "kinetic_energy": "O 88%", "motion": "stretches Te–O"}, {"frequency_cm-1": 699, "symmetry": "A2", "relative_intensity": null, "raman_active": true, "kinetic_energy": "O 88%", "motion": "stretches Te–O"}, {"frequency_cm-1": 733, "symmetry": "B2 (∥ b)", "relative_intensity": 0, "raman_active": true, "kinetic_energy": "O 99%", "motion": "stretches Te–O"}, {"frequency_cm-1": 742, "symmetry": "A1 (∥ c)", "relative_intensity": 0, "raman_active": true, "kinetic_energy": "O 95%", "motion": "stretches Te–O"}, {"frequency_cm-1": 782, "symmetry": "B2 (∥ b)", "relative_intensity": 14, "raman_active": true, "kinetic_energy": "O 93%", "motion": "stretches Te–O"}, {"frequency_cm-1": 787, "symmetry": "A1 (∥ c)", "relative_intensity": 0, "raman_active": true, "kinetic_energy": "O 92%", "motion": "stretches Te–O"}]}, "structure": {"cell": {"a": 5.56, "b": 15.405, "c": 7.323}, "sites": [["Ba", "4b", 0.25, 0.2105, 0], ["Zn", "4b", 0.25, 0.1152, 0.4838], ["Te", "4b", 0.25, 0.4223, 0.7385], ["Te", "4b", 0.25, 0.4266, 0.2547], ["O", "4a", 0, 0, 0.1287], ["O", "4b", 0.25, 0.3654, 0.4985], ["O", "4b", 0.25, 0.4841, 0.9669], ["O", "8c", 0.006, 0.1443, 0.6894], ["O", "8c", 0.0061, 0.3442, 0.8092]], "relaxed_in": "r²SCAN", "starting_structure": "a measured one from the Crystallography Open Database"}, "ground_state": {"method": "r²SCAN", "program": "dft", "energy_above_hull_meV_per_atom": 0, "magnetic_order": "none"}, "notes_on_the_results": {"notes": ["The second strongest line, at 694 cm⁻¹, is 86% as strong as the strongest, so a small error could make them change places.", "The Born charges, as means over directions and each element's atoms, are 2.85 for Ba, 2.31 for Zn, 4.43 for Te and −2.00 for O. A line's dipole needn't follow from the mean Born charges, since their principal values run from 1.64 to 2.95 for Zn, from 2.06 to 5.85 for Te and from −3.98 to −1.12 for O."]}, "run_times": {"this_property": ["r²SCAN DFPT Γ-point phonons, permittivity and Born charges with their ground state (22 atoms, 48 k-points, further k-points of its own for the field's response): 2.1 min on 16 vCPUs (AMD EPYC)."]}}